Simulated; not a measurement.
{"formula": "LaB6", "space_group": "Pm-3m", "property": "a first look at the mean thermal expansion and, from orthorhombic up, each axis's", "method": {"name": "quasi-harmonic phonons in a learned potential, starting from the crystal as relaxed in r²SCAN", "program": "the learned potential PET-OMat", "settings": {"potential": "PET-OMat"}, "run_in": "PET-OMat", "by_quantity": ["bulk modulus: PET-OMat, Reuss's bound at 300 K, on a structure that the potential relaxed and DFT didn't", "Grüneisen parameter, linear thermal expansion: PET-OMat, quasi-harmonic to first order, on a structure that the potential relaxed and DFT didn't, at 300 K", "heat capacity: PET-OMat, quasi-harmonic to first order, at constant pressure, on a structure that the potential relaxed and DFT didn't, at 300 K", "mean linear thermal expansion: PET-OMat, quasi-harmonic to first order, on a structure that the potential relaxed and DFT didn't"], "in_general": "The potential, not DFT, relaxes the crystal, whose phonons are calculated with it pulled and pushed. Grüneisen's relation gives the expansion, at the volume of 0 K. A potential's phonons can change erratically with strain. Which axis expands most is often wrong. The potential gives the forces and stresses. Our own scripts relax the crystal and take its compliance and force constants by finite differences, phonopy interpolates those, and the scripts sum over the modes.", "caveats": ["This first-order formula was chosen here over the full quasi-harmonic one because it matched measured expansions better, and this crystal may have been among those compared."]}, "notes": ["Thermal expansion, quasi-harmonic to first order, in the learned potential PET-OMat, which learned PBE. The potential itself relaxed the crystal, to 10.25 Å³ per atom, and every value here is for that structure, which DFT didn't relax. The phonons are on a dense mesh, with the crystal pulled and pushed a little. It leaves out electrons, spins, defects, melting and other changes of phase, and any anharmonicity beyond the modes' shift with strain."], "structure": {"cell": {"a": 4.153}, "sites": [["La", "1a", 0, 0, 0], ["B", "6f", 0.2, 0.5, 0.5]], "relaxed_in": "r²SCAN", "starting_structure": "a measured one from the Crystallography Open Database"}, "values": {"mean_linear_thermal_expansion_at_300_K_by_a_learned_potential_in_10⁻⁶/K": 5.5, "mean_linear_thermal_expansion_from_300_to_1000_K_by_a_learned_potential_in_10⁻⁶/K": 7.5, "mean_Grüneisen_parameter_at_300_K_by_a_learned_potential": 1.27, "thermal_pressure_coefficient_at_300_K_by_a_learned_potential_in_MPa/K": 2.86, "Reuss_bulk_modulus_at_300_K_by_a_learned_potential_in_GPa": "172.6 (and 175.0 at 0 K without vibrations)", "heat_capacity_at_constant_pressure_at_300_K_by_a_learned_potential_in_J/(K·mol_of_atoms)": 14.1, "thermal_expansion_along_a_at_300_K_by_a_learned_potential_in_10⁻⁶/K": 5.5, "thermal_expansion_along_b_at_300_K_by_a_learned_potential_in_10⁻⁶/K": 5.5, "thermal_expansion_along_c_at_300_K_by_a_learned_potential_in_10⁻⁶/K": 5.5}, "notes_on_the_results": {"notes": ["At 300 K the mean linear coefficient is 5.5 × 10⁻⁶/K. The mean coefficient is 2.8 at 100 K, 4.2 at 200 K, 6.4 at 400 K, 7.1 at 500 K, 7.9 at 700 K, 8.4 at 1000 K and 8.6 at 1300 K, and averages 7.5 from 300 to 1000 K. The modes and the stiffness are kept as at 0 K, so a real crystal's coefficient usually rises further when hot.", "At 300 K the coefficient is the mean Grüneisen parameter, 1.27, times the heat capacity, 2.25 J/(K cm³), over three times the bulk modulus, 173.1 GPa by Reuss's bound, all at the volume that zero-point motion gives at 0 K. The first two multiply to the thermal pressure coefficient, by which the pressure rises at fixed volume: 2.86 MPa/K.", "The lowest third of the modes, at 233 cm⁻¹ on average and with 57% of their kinetic energy on B, have a Grüneisen parameter of 1.63, and add 3.7 × 10⁻⁶/K to the mean coefficient. For the middle third (573 cm⁻¹, 100% on B) those are 0.80 and 1.1, and for the highest (940 cm⁻¹, 100% on B) 1.05 and 0.7.", "Zero-point motion changes the static crystal's volume by +1.02%, and warming to 300 K by a further +0.30%. That takes the bulk modulus from the static crystal's 175.0 GPa to 172.6. The heat capacity at 300 K is 14.0 J/(K·mol of atoms) at constant volume, and 14.1 at constant pressure."]}, "run_times": {"this_calculation": ["The learned potential PET-OMat, relaxation (7 atoms): 13 s on 4 vCPUs (AMD EPYC).", "The learned potential PET-OMat, relaxation, and quasi-harmonic phonons in supercells (7-atom unit cell): 86 s on 4 vCPUs (AMD EPYC).", "Together these used 6.6 vCPU-minutes."]}}